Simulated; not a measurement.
{"property": "core-level binding energies and their shifts (XPS)", "surface": "Ir(111), with a quarter layer of O in fcc hollows (2×2)", "species": "GeCl4 (germanium tetrachloride), adsorbed whole. 1 of its Cl is bonded to 1 Ir of the surface; its Ge is bonded to 1 O of the surface.", "structure_from": "r²SCAN+rVV10 in our DFT code relaxed it, after a search with a learned potential. It's the lowest structure found in which the adsorbate stays whole, but the search also met a lower product of a reaction. In that functional it lies at -0.87 eV from the clean slab and the free adsorbate.", "series": ["Core levels after adsorption of the compounds MCl4 on Ir(111), with a quarter layer of O in fcc hollows (2×2), changing the central atom M"], "slab": "The slab was cut from the bulk crystal, with 4 atomic layers. The lowest 2 are held at the bulk's places. Here its cell has 64 Ir, 4 O, Ge and 4 Cl in all, on 1.02 nm², which makes 0.98 of the added species per nm².", "definition": "A binding energy is the energy that takes one electron out of that atom's core shell, with the other electrons relaxed and the nuclei held, as in the main line of an X-ray photoelectron spectrum (XPS). It counts from the Fermi level. For a shift from a gas, the clean face's work function is added. A shift is this line less the other, so that a positive one is a higher binding energy. Its initial-state part is the change in the depth of the shell's Kohn–Sham level without a hole, and its final-state part is the rest, which is negative where the hole is better screened. Satellites, multiplets and vibrations are left out.", "method": "Plane-wave PAW DFT in VASP 6.6.1, in r²SCAN, RPBE and PBEsol, all on that one structure, with a cutoff of 450 eV, real-space projectors, Gaussian smearing of 0.15 eV, a shifted 3×3 mesh, and the Coulomb kernel cut off across the vacuum. The PAW files are Ir, O, Ge_d and Cl_GW. Each energy is the difference of two self-consistent total energies, with and without the hole (ΔSCF). The hole is spherical and has no spin, and the rest of the core is frozen. The runs have no spin. The electron goes to the Fermi level. Our own classical correction, for a charge and its mirror image with the calculated dipole, takes out the repulsion of the hole's periodic images. Ge's 3d shell is in the valence, so a hole in its 3p shell stands in for one in 3d. Charges are Bader's, from critic2, and count the hole's own. They're only a rough guide to a shift, since a hole makes its atom's basin swell, and the border between two atoms of one element moves easily. So a species' gain of Bader electrons overstates what the hole draws from the slab, most of all where its atom is bonded to the surface. A bond here is a distance within about 0.4 Å of the sum of two covalent radii.", "scale": "The calculation gives only differences, so each functional is made to match one measured line of each element, which no shift depends on: Ge 3d5/2 at 36.85 eV in GeH4 gas (our estimate from the unresolved doublet's 36.9 eV in Perry and Jolly, 1973, on a later calibration); Cl 2p3/2 at 207.39 eV in HCl gas (as given by Beach, 1985); Ir 4f7/2 at 60.8 eV from the Fermi level in iridium (as given by the X-Ray Data Booklet); O 1s at 539.9 eV in H2O gas (as given by Ozaki et al., 2016).", "known_errors": "Our lab check was on faces of metals, clean and with atoms or small molecules. r²SCAN missed 19 measured shifts of the substrate's own top atoms by 0.07 eV on average, or 20% of their mean size (RPBE by 0.06 eV and PBEsol by 0.06 eV), and by 0.1 at most, and had the right sign in 15 of the 15 of 0.2 eV or more. It missed 34 binding energies by 0.20 eV on average, or 0.05% (RPBE by 0.26 eV and PBEsol by 0.27 eV), and by 0.7 at most. In a change of those from one species or surface to another it missed by 0.29 eV, or 23% of the changes' mean size. That met our own marks. It had no case like this one, with such a species on this sort of substrate, so these values' errors may be larger. On the molecules by which we chose the PAW files, r²SCAN's shifts differed on average from those of all-electron PySCF, whose whole core relaxes, by 0.04 eV for Ge (1%; 5 molecules; 0.10 eV in the final-state part alone), 0.09 eV for Cl (3%; 7 molecules; 0.03 eV in the final-state part alone) and 0.03 eV for O (2%; 8 molecules; 0.05 eV in the final-state part alone). No all-electron calculation has tested the frozen core of Ir. In tests on Al, Cu or Ru, a line moved by 0.02 eV on average and 0.07 at most with the holes twice as far apart, at the same coverage (6 holes, in PBEsol); by 0.01 eV on average and 0.02 at most with a finer k-mesh (6 holes, in PBEsol); by 0.04 eV on average and 0.14 at most with a cutoff of 600 eV and exact projectors (6 holes, in r²SCAN). At the top of a tall species the holes' distance moved one by 0.11 eV. No thicker slab of a metal was tested. No shift of a surface species from a free molecule was checked against measurements, and such a one also has the error of the face's vacuum level. The lines are for this coverage, and include the field of the species in the other cells. In three PBEsol tests outside metals, a quarter of the coverage moved a line by 0.14 to 0.37 eV, or 14 to 27% of the species' change to the vacuum level. A line also depends on its structure: bonds 0.02 Å shorter moved one molecule's Hf 4f by 0.22 eV.", "substrate": {"about": "Its own lines are of a hole in a supercell of 64 atoms of the bulk crystal, at the slab's calculated lattice. The scales' crystals have lattices of their own, so even a pure metal's line can differ a little from the one that sets its scale.", "binding_energy_eV": {"Ir 4f7/2": {"r²SCAN": 60.81, "RPBE": 60.81, "PBEsol": 60.81}}, "clean_face's_work_function_eV": {"r²SCAN": 5.71, "RPBE": 5.47, "PBEsol": 5.73}, "work_function_with_the_species_in_r²SCAN_eV": 6.15}, "lines": [{"line": "Ge 3d5/2", "atom": "Ge1", "which_is": "Ge in GeCl4, bonded to 4 Cl, and to O of the surface", "atoms_like_it_with_itself": 1, "bond_lengths_ang": {"Cl": [2.16, 2.17, 2.17, 2.46], "surface O": [1.93]}, "height_over_the_clean_face's_outermost_heavy_atom_ang": 2.0, "binding_energy_eV": {"r²SCAN": 30.77, "RPBE": 30.72, "PBEsol": 30.64}, "shifts": [{"from": "free GeCl4's Ge bonded to 4 Cl", "eV": {"r²SCAN": -2.94, "RPBE": -3.03, "PBEsol": -2.88}, "initial-state_part_in_r²SCAN_eV": -0.15, "final-state_part_in_r²SCAN_eV": -2.79}], "in_r²SCAN": {"bader_charge_without_and_with_the_hole_e": [1.95, 1.82], "species'_gain_of_bader_electrons_with_the_hole": 0.91, "correction_for_the_hole's_images_already_included_eV": -0.01}}, {"line": "Cl 2p3/2", "atom": "Cl2", "which_is": "Cl in GeCl4, bonded to Ge, and to Ir of the surface", "atoms_like_it_with_itself": 1, "bond_lengths_ang": {"Ge": [2.46], "surface Ir": [2.4]}, "height_over_the_clean_face's_outermost_heavy_atom_ang": 1.2, "binding_energy_eV": {"r²SCAN": 198.26, "RPBE": 198.31, "PBEsol": 198.34}, "shifts": [{"from": "free GeCl4's Cl bonded to Ge", "eV": {"r²SCAN": -2.55, "RPBE": -2.63, "PBEsol": -2.43}, "initial-state_part_in_r²SCAN_eV": 0.39, "final-state_part_in_r²SCAN_eV": -2.94}], "in_r²SCAN": {"bader_charge_without_and_with_the_hole_e": [-0.42, 0.03], "species'_gain_of_bader_electrons_with_the_hole": 0.64, "correction_for_the_hole's_images_already_included_eV": -0.02}}, {"line": "Cl 2p3/2", "atom": "Cl3", "which_is": "Cl in GeCl4, bonded to Ge", "atoms_like_it_with_itself": 1, "bond_lengths_ang": {"Ge": [2.17]}, "height_over_the_clean_face's_outermost_heavy_atom_ang": 4.0, "binding_energy_eV": {"r²SCAN": 198.04, "RPBE": 198.08, "PBEsol": 198.06}, "shifts": [{"from": "free GeCl4's Cl bonded to Ge", "eV": {"r²SCAN": -2.77, "RPBE": -2.86, "PBEsol": -2.71}, "initial-state_part_in_r²SCAN_eV": -0.68, "final-state_part_in_r²SCAN_eV": -2.09}], "in_r²SCAN": {"bader_charge_without_and_with_the_hole_e": [-0.48, 0.06], "species'_gain_of_bader_electrons_with_the_hole": 0.75, "correction_for_the_hole's_images_already_included_eV": -0.15}}, {"line": "Cl 2p3/2", "atom": "Cl4", "which_is": "Cl in GeCl4, bonded to Ge", "atoms_like_it_with_itself": 2, "bond_lengths_ang": {"Ge": [2.17]}, "height_over_the_clean_face's_outermost_heavy_atom_ang": 2.1, "binding_energy_eV": {"r²SCAN": 198.27, "RPBE": 198.28, "PBEsol": 198.25}, "shifts": [{"from": "free GeCl4's Cl bonded to Ge", "eV": {"r²SCAN": -2.54, "RPBE": -2.66, "PBEsol": -2.52}, "initial-state_part_in_r²SCAN_eV": -0.31, "final-state_part_in_r²SCAN_eV": -2.23}], "in_r²SCAN": {"bader_charge_without_and_with_the_hole_e": [-0.5, 0.07], "species'_gain_of_bader_electrons_with_the_hole": 0.62, "correction_for_the_hole's_images_already_included_eV": -0.05}}, {"line": "Ir 4f7/2", "atom": "Ir5", "which_is": "surface Ir bonded to 9 Ir, and to Cl of the species", "atoms_like_it_with_itself": 1, "bond_lengths_ang": {"Ir": "2.70 to 2.75", "species Cl": [2.4]}, "height_over_the_clean_face's_outermost_heavy_atom_ang": -1.2, "binding_energy_eV": {"r²SCAN": 60.47, "RPBE": 60.48, "PBEsol": 60.5}, "shifts": [{"from": "the substrate's own line", "eV": {"r²SCAN": -0.34, "RPBE": -0.33, "PBEsol": -0.31}, "initial-state_part_in_r²SCAN_eV": -0.41, "final-state_part_in_r²SCAN_eV": 0.07}], "in_r²SCAN": {"bader_charge_without_and_with_the_hole_e": [0.09, -0.08], "correction_for_the_hole's_images_already_included_eV": 0.0}}, {"line": "O 1s", "atom": "O6", "which_is": "surface O bonded to 3 Ir, and to Ge of the species", "atoms_like_it_with_itself": 1, "bond_lengths_ang": {"Ir": [2.09, 2.1, 2.18], "species Ge": [1.93]}, "height_over_the_clean_face's_outermost_heavy_atom_ang": 0.1, "binding_energy_eV": {"r²SCAN": 530.64, "RPBE": 530.73, "PBEsol": 530.95}, "in_r²SCAN": {"bader_charge_without_and_with_the_hole_e": [-1.02, -0.73], "correction_for_the_hole's_images_already_included_eV": -0.01}}], "agreement_of_the_functionals": {"shifts_whose_sign_they_agree_on": 5, "shifts_whose_sign_they_disagree_on": 0, "their_mean_span": "0.13 eV, or 6% of the shifts' mean size"}, "clean_face's_top_atoms'_binding_energies_in_r²SCAN_eV": ["O bonded to 3 Ir, 0.0 Å deep: 530.22", "Ir bonded to O and 9 Ir, 1.2 Å deep: 60.71", "Ir bonded to 9 Ir, 1.3 Å deep: 60.08", "Ir bonded to 12 Ir, 3.4 Å deep: 60.88"], "structure": {"about": "In Å, with z along the outward normal. The atoms with lines are numbered, and the rest of the species and the slab's nearest atoms follow.", "cell_ang": [[10.844, 0.0, 0.0], [-5.422, 9.391, 0.0], [0.0, 0.0, 22.0]], "atoms": ["Ge1 0.00 0.00 0.00", "Cl2 -2.01 -1.17 -0.80", "Cl3 -0.81 -0.42 1.97", "Cl4 0.07 2.16 0.12", "Ir5 -2.28 -1.34 -3.17", "O6 0.32 0.16 -1.90", "Cl 1.88 -1.06 0.16", "Ir 0.42 -1.43 -3.25", "Ir -1.01 1.04 -3.26", "Ir 1.81 1.02 -3.23", "Ir -0.96 -0.58 -5.44", "Ir -2.31 -2.91 -5.41", "Ir -0.90 -3.70 -3.19", "Ir -3.66 -0.58 -5.42", "Ir -3.63 1.04 -3.19", "Ir -3.73 -3.68 -3.18", "Ir -5.03 -1.42 -3.18", "O -5.02 0.21 -1.98", "O -2.31 -4.48 -1.97", "Ir 0.40 3.33 -3.25", "Ir 3.10 -1.35 -3.25"]}, "run_times": ["the ground state of a slab in VASP, in PBEsol and then RPBE and then r²SCAN (73 atoms): 2,060 s on 16 vCPUs (AMD EPYC).", "a core hole of a slab in VASP, in PBEsol and then RPBE and then r²SCAN, 6 runs (73 atoms): 1,647 to 3,880 s each on 16 vCPUs (AMD EPYC, Intel Xeon)."]}